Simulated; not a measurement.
{"formula": "Cu3Al", "space_group": "Pmmn", "property": "electron–phonon coupling and superconductivity", "method": {"name": "Harmonic phonons and their coupling to the electrons by linear response in r²SCAN, without spin–orbit coupling, and then the isotropic Eliashberg equations, with an assumed μ* of 0.13, the conventional value (arXiv:cond-mat/9604124), which we take at the phonons' root mean square energy", "program": "dft", "known_error": "In our tests on 39 superconductors it gave 0.3 to 5.5 times the measured transition temperature, and typically 1.3 times, on 20 its λ was typically 1.5 times the value inferred from experiment, and a few metals that hardly superconduct, or don't, got transitions of up to 12 K."}, "notes": ["The mesh of phonons stands for a supercell 13 Å wide. The electrons' smearing of 0.4 eV, with which the phonons were calculated, can hide a weak charge-density wave.", "A transition temperature of zero means that none was found down to 0.1 K."], "caution": "Some of these results are doubtful; see the notes after them.", "values": {"electron_phonon_coupling_lambda": 0.28, "lambda_by_the_element_that_moves": {"Cu": 0.21, "Al": 0.06}, "three_lowest_branches_share_of_lambda_percent": 29, "most_strongly_coupled_share_of_the_zone_that_gives_half_of_lambda_percent": 40, "superconducting_temperature_K": 0.0, "superconducting_temperature_at_other_mu_star_K": {"0.10": 0, "0.16": 0}, "superconducting_temperature_anisotropic_K": 0.0, "sommerfeld_coefficient_with_phonon_enhancement_mJ_per_K2_per_mol_of_formula_units": 3.7, "states_of_both_spins_at_fermi_level_per_eV_per_atom": 0.31, "plasma_energy_eV": 8.2, "root_mean_square_fermi_speed_1e6_m_per_s": 1.01, "coupling_weighted_logarithmic_mean_phonon_energy_meV": 18, "coupling_weighted_root_mean_square_phonon_energy_meV": 23, "lambda_times_mean_square_phonon_energy_meV2": 140, "phonon_energy_below_which_half_of_lambda_lies_meV": 18, "highest_phonon_energy_meV": 39}, "structure": {"origin_choice": 2, "cell": {"a": 4.189, "b": 5.119, "c": 4.492}, "sites": [["Cu", "2a", 0.25, 0.25, 0.1661], ["Cu", "4e", 0.25, 0.0009, 0.6627], ["Al", "2b", 0.25, 0.75, 0.1632]], "relaxed_in": "r²SCAN", "starting_structure": "a calculated one from the Materials Project"}, "ground_state": {"method": "r²SCAN", "program": "dft", "energy_above_hull_meV_per_atom": 0, "magnetic_order": "none"}, "notes_on_the_results": {"notes": ["The values aren't for the structure given, but for the one to which it relaxes again in r²SCAN, where its volume is the same and its cell's proportions change by 2%.", "With an eighth of the points on the mesh for the Fermi surface, λ comes out 3% lower. The full mesh's density of states is within 3% of the converged one. The phonons' own mesh wasn't refined. The phonons were calculated directly at none of the wavevectors that would double the primitive cell, so an instability there could be missed."]}, "run_times": {"this_property": ["r²SCAN single point, 2 runs (8 atoms): 8 s (96 k-points) and 18 s (896 k-points) on 4 vCPUs.", "r²SCAN relaxation (8 atoms, 420 k-points, 7 steps): 8 s on 16 vCPUs (AMD EPYC).", "r²SCAN DFPT electron–phonon coupling with its ground state, Boltzmann resistivity and Eliashberg equations (8 atoms, 9×9×9 k-mesh, 3×3×3 q-mesh, 20×20×20 fine k- and q-mesh): 4.1 h on 60 vCPUs (Intel Xeon).", "Together these used 246 vCPU-hours."]}}